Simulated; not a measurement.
{"formula": "Mg3CdTe4", "space_group": "P-4m2", "property": "relaxed structure and formation energy", "method": {"name": "r²SCAN+rVV10", "program": "dft", "known_error": "On compounds with a large volume per atom in our tests, it missed measured formation enthalpies by 0.06 eV per atom and volumes by 1.7% on average. Its competing phases and elements may have used one too. Put on one zero, their energies agreed within 0.13 meV per atom in nine of ten, but about one magnetic run in fifty ended in another state."}, "notes": ["A learned potential took the relaxation's first steps, and DFT finished it. No distortion of lower symmetry was looked for, except any that an order of spins or orbitals brings, so the crystal may be unstable against one.", "The values with spin–orbit coupling rest on a further run, with no atom moved. All the others leave it out.", "The hull is built from a list of measured and predicted phases of these elements, in the same method. Most of those were relaxed by a learned potential and then loosely by DFT, which in a few left the potential's cell as it was.", "A label such as Mg1 counts that element's sites, in the structure's order.", "The formation energy is relative to hcp Mg, hcp Cd and trigonal Te.", "The gap in r²SCAN+rVV10 is typically 20 to 30% too narrow, by our tests.", "With spin–orbit coupling a gap in r²SCAN+rVV10 is usually too narrow, so it needn't be nearer the real one than the gap without."], "values": {"formation_energy_eV_per_atom": -0.899, "energy_above_hull_meV_per_atom": 2, "cohesive_energy_eV_per_atom": 3.0, "band_gap_eV": 2.46, "gap_is_direct": true, "least_direct_gap_eV": 2.46, "density_g_per_cm3": 4.29, "volume_Å3_per_atom": 33.68, "magnetic_order": "none", "formation_energy_with_spin_orbit_eV_per_atom": -0.89, "band_gap_with_spin_orbit_eV": 2.21, "least_direct_gap_with_spin_orbit_eV": 2.21, "dimensions_of_bonding": 3, "is_polar": false, "nearest_neighbours_Å": {"Mg–Te": 2.78, "Cd–Te": 2.82}, "neighbours": {"Mg1": "4 Te at 2.79 Å [MgTe₄ tetrahedron]", "Mg2": "4 Te (2 at 2.78 and 2 at 2.79 Å) [MgTe₄ tetrahedron]", "Cd": "4 Te at 2.82 Å [CdTe₄ tetrahedron]", "Te1": "4 Mg at 2.79 Å", "Te2": "2 Mg at 2.78 Å and 2 Cd at 2.82 Å"}, "lowest_mixture_of_other_formulas": [{"formula": "MgTe", "space_group": "P6_3mc", "share_of_atoms": 0.75, "formation_energy_eV_per_atom": -1.029, "structure_is_from": "the Materials Project"}, {"formula": "CdTe", "space_group": "F-43m", "share_of_atoms": 0.25, "formation_energy_eV_per_atom": -0.517, "structure_is_from": "the Materials Project"}], "energy_above_that_mixture_meV_per_atom": 2}, "measured": ["Measured on Mg3CdTe4 (alloy, F-43m): band gap 2.8 eV (film)."], "structure": {"cell": {"a": 4.571, "c": 12.894}, "sites": [["Mg", "1a", 0, 0, 0], ["Mg", "2f", 0.5, 0.5, 0.2484], ["Cd", "1d", 0, 0, 0.5], ["Te", "2g", 0, 0.5, 0.1243], ["Te", "2g", 0, 0.5, 0.6285]], "relaxed_in": "r²SCAN+rVV10", "before_relaxation": {"source": "a calculated one, made by putting other elements into a structure from the Materials Project or the Crystallography Open Database and relaxing it with the learned potential PET-OMat", "space_group": "P-4m2", "cell": {"a": 4.638, "c": 13.013}, "sites": [["Mg", "1a", 0, 0, 0], ["Mg", "2f", 0.5, 0.5, 0.2477], ["Cd", "1d", 0, 0, 0.5], ["Te", "2g", 0, 0.5, 0.1239], ["Te", "2g", 0, 0.5, 0.6292]]}}, "notes_on_the_results": {"notes": ["Through its 4 Te, Mg1 shares corners with 12 Mg (Mg–Te–Mg 109 to 110°). Through its 4 Te, Mg2 shares corners with 8 Mg (Mg–Te–Mg 109 to 110°) and 4 Cd. Through its 4 Te, Cd shares corners with 8 Mg and 4 Cd (Cd–Te–Cd 108°).", "Another structure of this formula, one from Alexandria in space group P-43m, lies 1 meV per atom above the crystal, which counts as a tie, and has nearly the same volume.", "No moments survive from a start with parallel spins.", "The band gap is direct, at Γ."]}, "run_times": {"relaxation_and_ground_state": ["r²SCAN+rVV10 single point, 3 runs (8 atoms): from 8 s (32 k-points) to 13 s (128 k-points) on 4 vCPUs (Intel Xeon 6975P-C), summing to 34 s.", "r²SCAN+rVV10 relaxation (8 atoms, 32 k-points, 4 steps): 13 s on 4 vCPUs (Intel Xeon 6975P-C).", "r²SCAN+rVV10 single point with band energies, 2 runs (8 atoms, 32 k-points): 10 s (bands at 3 k-points) and 19 s (bands at 42 k-points) on 4 vCPUs (Intel Xeon).", "r²SCAN+rVV10+SOC single point with band energies, 2 runs (8 atoms, 32 k-points): 19 s (with a search for the band edges over many further k-points) and 36 s (bands at 8 k-points) on 4 vCPUs.", "Together these used 8.7 vCPU-minutes."]}}